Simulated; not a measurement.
{"film": "amorphous In–Ga–Zn oxide (In:Ga:Zn = 3:2:1)", "defect": "one added H", "method": "Plane-wave PAW DFT in VASP 6.6.1, with the potentials In_d, Ga_d_GW, Zn, O and H, at 450 eV, in a periodic amorphous cell of about 72 metal atoms, made self-consistent at the one k-point (¼, ¼, ¼). Each run begins with a rough one in PBEsol, which in a charged cell gives a BRMIX warning, as it starts from neutral atoms. Every run is a single point at a structure that r²SCAN relaxed in our DFT code, in a cell that a learned potential had quenched. A defect's structure is a minimum from a search about one site. It needn't be the lowest there, nor its charge the stable one. The cell has one defect for about 100 O, and a uniform background cancels any charge. Its O are matched to the perfect film's by the least movement, which also names any vacant site, and a distance from the defect is from the nearest of that site and its H. r²SCAN and LAK are meta-GGAs, and HSE06 is a screened hybrid. A quadrupole coupling, as NMR sees it, is C_Q = eQV_zz/h, where V_zz is the largest principal value in size of the electric field gradient at the nucleus, with the atoms at rest and no spin. η is that tensor's asymmetry, from 0 to 1, and near 1 the sign of C_Q means little. Q is 2.85783 for ²H, −25.58 for ¹⁷O, 772 for ¹¹⁵In, 107 for ⁷¹Ga and 122 for ⁶⁷Zn, in mb (Pyykkö, Mol. Phys. 116, 1328, 2018), the last good to 8%. The cores are frozen, so their polarisation is left out. The atoms described are any H, any hydroxyl's O, the nearest metal to any H on metal and, where electrons are trapped, the nearby metal or pair of metals whose spheres gain most s electrons in r²SCAN. Beside an H, those must also match the metals that hold the electrons in our DFT code. If that leaves no O or no metal, the most changed one is added, which is that within 4 Å whose 1s level the defect moves most, up or down. In, Ga and Zn count as bonded to O within 2.65, 2.35 and 2.5 Å, and to H within 2.45, 2.2 and 2.25, and H to O within 1.3.", "film's_making": "The film is modelled by 8 cubic, periodic and stoichiometric cells of 174 atoms, with no surface and no hydrogen of their own. A learned potential cooled each from a melt, at 10 K/ps from 1,900 to 700 K, at no pressure. r²SCAN relaxed the cells to zero pressure, though a cube keeps a shear stress of about 1 GPa, and aged them: it put a vacancy (neutral, and +2) or a proton at each O, or a hydride beside each metal atom, relaxed, undid that and relaxed again, and kept any form that was over 0.04 eV lower with no O–O or metal–metal bond. A wider search can still find lower ones. A sputtered or ALD film isn't made so, and its structure may differ.", "known_errors": "Against PySCF's r²SCAN with all electrons in 11 small molecules, the gradients at In, Ga and Zn were on average 10 to 12% too small with the usual potentials, and 2 to 4% with semicore ones, which free the next s and p shells. With either they were about 4% too small at O, and 3% too large at H. In four cells of amorphous InGaZnO₄, semicore potentials raised In's by 10%, Ga's by 9% and Zn's by 4%. No value here is corrected for that. In five defects' cells with the usual potentials, a cutoff of 600 eV or four k-points moved an element's in r²SCAN by under 1% on average. No larger cell was tried, and no second code has repeated a film.", "lab_check": "Against seven measured couplings of Zn, Ga and O in crystalline oxides and hydroxides, r²SCAN's median miss was 20%, which misses our bar of 15%, LAK's 20% and HSE06's 18%. r²SCAN's were 20 to 26% too small at three Ga, 43% at the one Zn, and up to 17% too large at three O. With semicore potentials, which we tried afterwards, its median miss was 18%. We found none at In or H, or in a film.", "series": "Quadrupole couplings: added H atoms in amorphous In–Ga–Zn oxide (In:Ga:Zn = 3:2:1)", "cell": {"name": "cell 5, site 109", "atoms_with_no_defect": "In36 Ga24 Zn12 O102", "side_Å": 12.98, "film's_density_g/cm³": 6.15}, "charge": "−1", "hydrogen_is": "H on metal", "atoms_within_4_Å_of_the_defect_or_described_below,_by_their_numbers_in_this_cell,_xyz_in_Å": "H 174: 0.00 0.00 0.00; Ga 39: 1.34 0.86 -0.55; In 7: 0.55 -1.19 1.64; In 26: -0.53 -1.36 -1.55; O 124: -0.86 -2.15 0.35; O 166: 1.27 -0.29 -2.07; O 109: 2.17 0.16 1.13; O 106: 0.26 2.43 -0.61; O 94: -0.67 0.37 2.47; O 98: -1.51 0.51 -2.11; In 15: -0.72 2.38 1.53; O 99: -2.48 1.37 0.71; Ga 48: -2.49 -0.17 2.08; Ga 46: -2.81 1.32 -1.12; O 96: 2.90 1.88 -0.82; O 112: 1.35 2.68 1.93; In 6: -0.60 2.34 -2.73; Ga 41: 1.92 1.20 2.91; O 74: 1.89 -2.91 -1.49; O 147: 1.71 -0.66 3.53", "about_this_form": ["This form came from a search for H on metal, which usually isn't the lowest at this charge: in r²SCAN a hydroxyl beside a metal–metal bond is often lower."], "nuclei": [{"nucleus": "²H of atom 174", "is": "an H on metal", "neighbours_(and_how_many_O_each_metal_has)": "Ga at 1.69 Å (4 O), In at 2.10 Å (5 O), In at 2.13 Å (4 O); nearest O at 2.34 and 2.45 Å", "C_Q_MHz": {"r²SCAN": 0.037, "LAK": 0.038, "HSE06": 0.039}, "η": {"r²SCAN": 0.67, "LAK": 0.69, "HSE06": 0.66}}, {"nucleus": "¹⁷O of atom 166", "is": "the most changed O within 4 Å", "neighbours_(and_how_many_O_each_metal_has)": "Ga at 1.91 Å (4 O), Ga at 2.02 Å (6 O), In at 2.16 Å (4 O), In at 2.29 Å (6 O)", "from_the_defect_Å": 2.45, "in_the_perfect_film": "Ga at 1.84 Å (4 O), Ga at 2.08 Å (6 O), In at 2.13 Å (4 O), In at 2.39 Å (6 O)", "moved_from_there_Å": 0.13, "in_the_perfect_film_in_r²SCAN": {"C_Q_MHz": 3.57, "η": 0.6}, "C_Q_MHz": {"r²SCAN": 2.26, "LAK": 2.15, "HSE06": 2.34}, "η": {"r²SCAN": 0.9, "LAK": 0.92, "HSE06": 0.85}}, {"nucleus": "⁷¹Ga of atom 39", "is": "the nearest metal to an H on metal", "neighbours": "O at 1.88, 1.91, 1.91 and 2.00 Å; H at 1.69 Å; nearest metal Zn at 2.91 Å", "from_the_defect_Å": 1.69, "in_the_perfect_film": "O at 1.84, 1.84, 1.85 and 1.88 Å; nearest metal Zn at 2.81 Å", "moved_from_there_Å": 0.14, "in_the_perfect_film_in_r²SCAN": {"C_Q_MHz": 9.9, "η": 0.21}, "C_Q_MHz": {"r²SCAN": -16.7, "LAK": -16.9, "HSE06": -17.0}, "η": {"r²SCAN": 0.39, "LAK": 0.39, "HSE06": 0.4}}], "other_atoms_within_4_Å": {"columns": "the atom (and its neighbours), its distance from the defect in Å, C_Q in MHz in the perfect film in r²SCAN, the same here in r²SCAN, LAK and HSE06, and η here in r²SCAN", "rows": ["In 7 (5 O and 1 H, was 6 O) 2.10 219 224 220 236 0.59", "In 26 (4 O and 1 H, was 4 O) 2.13 262 272 269 288 0.17", "O 124 (In3) 2.34 4.94 4.75 4.32 5.06 0.85", "O 109 (InGa2Zn) 2.45 3.71 2.42 2.20 2.57 0.13", "O 106 (In3Ga) 2.52 3.05 2.31 2.20 2.40 0.24", "O 94 (In2Ga, was In2Ga2) 2.58 2.37 2.60 2.42 2.75 0.18", "O 98 (In2Ga) 2.65 5.86 6.02 5.71 6.21 0.37", "In 15 (6 O) 2.92 -173 143 142 151 0.64", "O 99 (InGa2) 2.92 5.39 4.24 4.06 4.34 0.62", "Ga 48 (5 O) 3.25 -16.8 18.0 18.2 18.7 0.66", "Ga 46 (4 O) 3.30 16.6 18.0 18.0 18.6 0.24", "O 96 (In2GaZn) 3.55 2.31 2.76 2.56 2.98 0.72", "O 112 (In2Ga) 3.57 4.65 5.23 4.94 5.41 0.42", "In 6 (6 O) 3.64 -220 -214 -214 -226 0.44", "Ga 41 (5 O, was 6 O) 3.68 -14.6 -17.6 -17.7 -18.1 0.78", "O 74 (In2Ga) 3.78 2.23 1.91 1.68 2.00 0.34", "O 147 (In2Ga2) 3.98 -3.01 -3.27 -3.18 -3.33 0.26"]}, "run_times": ["r²SCAN ground state, with core levels and field gradients, in VASP, 2 runs (174 to 175 atoms): 596 to 731 s each on 16 vCPUs (Intel Xeon).", "LAK ground state, with core levels and field gradients, in VASP (175 atoms): 609 s on 16 vCPUs (Intel Xeon).", "HSE06 ground state, with core levels and field gradients, in VASP (175 atoms): 3,945 s on 16 vCPUs (Intel Xeon)."]}